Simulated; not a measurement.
{"step": "CoCp(CO)2* → CoCp(CO)* + CO*", "covered_by": "Si*, 24 in the cell, or 16.1 a nm²", "abbreviations": {"Cp": "cyclopentadienyl, C5H5"}, "face": "CoSi₂(111)", "about": "Part of a network of reactions for the thermal atomic layer deposition of CoSi2 on itself. The slab was cut from the crystal at rev-vdW-DF2's lattice (a = 5.349 Å), and is 10.7 Å thick, with its lowest 50% of atoms held and Si outermost. In rev-vdW-DF2 it had the lowest surface energy of 18 endings of 9 low-index faces that aren't polar, each in its smallest cell, at chemical potentials midway between those of the film's equilibria with its two neighbouring solids. In rev-vdW-DF2's tests of this slab with Cl, CO and an adatom, a finer k-mesh than the energies' moved an energy of adsorption by up to 0.02 eV (1.6%), a wider cell (where the site was the same) by 0.01 eV (1.2%), and more held layers by 0.09 eV (7.5%), where the percentages are of those energies' mean size.", "method": "Plane-wave PAW DFT in our DFT code. rev-vdW-DF2 made the structures and vibrations, from starts that learned potentials proposed, and r²SCAN+rVV10, optB88-vdW and RPBE are single points on those structures. optB88-vdW is close kin to rev-vdW-DF2, so their agreement shows little. RPBE has no dispersion, so it binds large fragments too weakly, to the slab and to each other. A star marks what is adsorbed. Energies are electronic, with no zero-point energy unless they say so. PET-MAD ran with D3 dispersion. The slab is Co48Si96, with its lowest 72 atoms held, in a cell of 1.49 nm² by 32.5 Å, with a dipole correction. Its k-mesh is 2×2 shifted for structures and 3×3 shifted for energies, which are extrapolated from a Gaussian smearing of 0.2 eV. Each energy had a search for lower electronic states. rev-vdW-DF2's also tested for a magnet, and the other methods have spin only where it found one. In a bond or a structure the slab's atoms are marked (s) and the layer's (l), and z is from the slab's highest atom under the layer alone. Atoms count as bonded within 1.22 times the sum of their covalent radii plus 0.1 Å, and hollows of different stacking aren't told apart. Wavenumbers are with the slab held still, so by the reduced mass the stretch of a bond to one of its atoms is too low, by up to about half where that atom is much the lighter. The layer is held still too, so the stretch of a heavy atom's bond to one of its light atoms can be several times too low. The layer serves as the surface. Its atoms stay near their places in the lowest arrangement found in which all touch the slab, and none of the slab's moves by over about 1.8 Å. Each energy is taken against that layer alone. Whatever the equation names is added to the whole layer. Whether such a layer would form, or last at a process's temperature, isn't tested here. Each reactant and product is at its lowest found, in a cell of its own with the whole layer.", "the_layer_alone_in_rev-vdW-DF2": {"copies_by_their_bonds": {"Si to 1 Si": 12, "Si to 1 Co and 3 Si": 12}, "contacts_of_bonding_length_between_copies": {"Si–Si": 36}}, "search": "The learned potential PET-MAD began 18 scans and 40 guesses with the bonds half made, and refined the lowest. DFT tried 3 of its lowest paths, and a lower one may exist. Moves between sites are taken to be faster than the step.", "known_errors": ["Against 15 barriers of small molecules on Ru, Rh, Ir and NiAl, derived from measurements (three are those of functionals that match molecular beams, one of them RPBE), the mean absolute error was 0.41 eV (46% of the mean size) in rev-vdW-DF2, 0.50 (55%) in r²SCAN+rVV10, 0.35 (39%) in optB88-vdW and 0.16 (18%) in RPBE. On average rev-vdW-DF2 put the 7 from the gas 0.56 eV (77%) too low, the 5 splittings on the surface 0.29 eV (31%) too low and the 3 recombinations 0.28 eV (22%) too high. In rev-vdW-DF2, 29 differences between them of over 0.2 eV (0.87 on average) were 58% off, and 86% had the right sign. So rev-vdW-DF2 missed our pass mark (0.2 eV and 25%, with differences under 50% off and 85% right in sign). RPBE met it. Trends between faces are barely tested. No measured case had a halogen, a precursor or a large ligand, or was on Mo or a silicide.", "In all 26 whole reactions that were checked against tabulated enthalpies (of metal halides, carbonyls and RuO₄), all four methods put the way from the gaseous precursor to the film too far uphill, by a mean 1.6 to 1.9 eV a molecule (47% to 57% of the mean size). Their spread doesn't show this error, and how it's shared among the steps is unknown.", "That check is of clean faces. Among spectators only two values were checked, water's binding among O on Ru and CO's barrier to burning among O on Rh (with 0.44 of a layer, against the measured 0.5), and the mean absolute error was 0.18 eV (20% of the mean size) in rev-vdW-DF2, 0.33 (37%) in r²SCAN+rVV10, 0.18 (21%) in optB88-vdW and 0.27 (30%) in RPBE. These are too few for a pass.", "A lower arrangement may exist. A fragment that is no step's reactant has seldom had such a start.", "Of 161 random states and tops on covered faces, a search twice as long from another seed found one lower by over 0.1 eV for 29 (18%), by 1.12 eV at most, and only a higher one for 25. It found one for 1 of the 2 that had none.", "In 14 random cases with no spin in the narrower cells, VASP's r²SCAN+rVV10 gave the saddles' heights over their two ends within 0.008 eV of this program's on average (1.0% of their mean size), and 0.04 eV at worst."], "outcome": "The top is a saddle that was converged on DFT's forces, with a negative curvature along its mode. DFT relaxations from its two sides gave the structures before and after it. Those could stop at 0.05 eV/Å, so either may be a shelf and no true minimum.", "top_above_the_reactants_eV": {"covered": {"rev-vdW-DF2": 0.86, "r²SCAN+rVV10": 0.96, "optB88-vdW": 0.82, "RPBE": 0.71, "range": "0.25 eV, 30% of their mean size (0.14 eV without RPBE)"}, "clean": {"rev-vdW-DF2": 0.85, "r²SCAN+rVV10": 0.96, "optB88-vdW": 0.88, "RPBE": 1.04}}, "top_above_the_free_molecule_eV": {"covered": {"rev-vdW-DF2": 0.0, "r²SCAN+rVV10": -0.15, "optB88-vdW": -0.14, "RPBE": 1.1, "range": "1.25 eV, 360% of their mean size (0.15 eV without RPBE)", "signs": "differ, but only by RPBE's"}, "clean": {"rev-vdW-DF2": -0.48, "r²SCAN+rVV10": -0.66, "optB88-vdW": -0.44, "RPBE": 1.09}}, "rise_of_the_top_from_the_clean_face_eV": {"rev-vdW-DF2": 0.47, "r²SCAN+rVV10": 0.52, "optB88-vdW": 0.3, "RPBE": 0.0, "range": "0.52 eV, 161% of their mean size (0.22 eV without RPBE)", "signs": "too near zero to tell"}, "rates": {"about": "By transition-state theory, at kT/h over the highest in free energy of the top and the two sides, with no tunnelling, diffusion or count of equivalent paths. Where two fragments meet, a constant is per site, and is to be multiplied by both coverages. The adsorbate's atoms vibrate harmonically on a rigid slab, with imaginary modes and those under 50 cm⁻¹ raised to that, which understates the entropy of what is loosely bound. They leave out the layer's own vibrations and the entropy of its arrangements. The products apart have no energy here, so no rise to them is counted.", "°C": [200, 300, 400], "forward": {"rev-vdW-DF2_zero_point_change_to_the_top_eV": -0.04, "rev-vdW-DF2_prefactor_over_the_top_at_300_°C_per_s": "2.3e+13", "log10_rate_constant_per_s": {"rev-vdW-DF2": [4.6, 6.2, 7.3], "r²SCAN+rVV10": [3.5, 5.3, 6.5], "optB88-vdW": [4.9, 6.5, 7.5], "RPBE": [6.2, 7.5, 8.4], "range": [2.7, 2.2, 1.9], "range_without_RPBE": [1.4, 1.2, 1.0]}}, "from_the_gas": {"about": "Of an ideal gas that is trapped at every collision, and then either leaves or takes this step, on 15 sites a nm².", "collisions_per_site_and_s_at_10_Pa": [6000.0, 5500.0, 5000.0], "log10_chance_per_collision": {"rev-vdW-DF2": [-4.9, -4.8, -4.6], "r²SCAN+rVV10": [-3.4, -3.5, -3.6], "optB88-vdW": [-3.5, -3.6, -3.6], "RPBE": [-16.7, -14.5, -12.9], "range": [13.3, 11.0, 9.3], "range_without_RPBE": [1.5, 1.3, 1.0]}}}, "in_rev-vdW-DF2": {"apart": {"CoCp(CO)2*": "Co to 1 Si; C to 1 Si"}, "along_the_path": {"before": {"eV_against_the_top_on_the_structures_mesh": -0.83, "parting_Co1–C14_Å": 2.02, "bonded": "Co to 1 Si; C to 1 Si"}, "top": {"eV_against_the_top_on_the_structures_mesh": 0.0, "parting_Co1–C14_Å": 3.71, "bonded": "Co to 1 Si; C to 1 Si"}, "after": {"eV_against_the_top_on_the_structures_mesh": -0.01, "parting_Co1–C14_Å": 4.09, "bonded": "Co to 1 Si; C to 1 Si"}}, "at_the_top": {"bonds_to_the_slab_Å": {"Co1–Si(l)": [2.22], "C14–Si(l)": [1.87]}, "own_bonds_Å": {"Co1–C2": 2.1, "Co1–C4": 2.07, "C2–C4": 1.43, "Co1–C6": 2.09, "C4–C6": 1.44, "Co1–C8": 2.11, "C6–C8": 1.42, "Co1–C10": 2.09, "C2–C10": 1.42, "C8–C10": 1.44, "Co1–C12": 1.71, "C12–O13": 1.17, "C14–O15": 1.15}, "bader_charge_e": -0.63, "bader_charges_e": {"Co1": 0.35, "C2": -0.09, "C4": -0.1, "C6": -0.1, "C8": -0.11, "C10": -0.12, "C12": 0.82, "O13": -1.15, "C14": 0.59, "O15": -1.04}, "work_function_eV": {"the_layer_alone": 5.13, "with_it": 4.67}, "wavenumbers_cm-1": "15i 27 41 46 70 78 87 94 110 167 210 305 335 340 343 373 435 527 572 576 596 785 791 814 817 839 882 896 981 1002 1036 1042 1109 1239 1337 1340 1393 1416 1900 1964 3121 3129 3136 3149 3157", "structure_Å": "Co1 0.00 0.00 5.00; C2 0.04 -1.56 6.41; H3 -0.77 -2.26 6.58; C4 0.20 -0.28 7.04; H5 -0.47 0.15 7.78; C6 1.39 0.34 6.53; H7 1.78 1.31 6.82; C8 1.95 -0.54 5.57; H9 2.86 -0.37 5.00; C10 1.11 -1.71 5.49; H11 1.28 -2.57 4.84; C12 -1.35 1.04 5.15; O13 -2.25 1.74 5.40; C14 0.06 3.64 4.26; O15 0.27 3.97 5.34; Si(l) -0.15 -0.24 2.80; Si(l) -0.17 3.51 2.41"}}, "notes": ["In RPBE the reactant lies above the free molecule at this structure, so barriers and rates from that state mean little there."], "run_times": ["a search for a fragment's layers with the learned potential PET-MAD (179 atoms): 16,302 s on 16 vCPUs (Intel Xeon).", "anneals by molecular dynamics, and relaxations with a learned potential, and not DFT (168 atoms): 153 s on one shared H100.", "relaxations with a learned potential, and not DFT (168 atoms): 1 s on one shared H100.", "rev-vdW-DF2 relaxation of a slab in our DFT code, 2 runs (168 atoms): 102 to 139 s each on 16 vCPUs (AMD EPYC).", "rev-vdW-DF2 single point on a slab in our DFT code, with a search for lower electronic states, 3 runs (168 atoms): 45 to 819 s each on 16 vCPUs (AMD EPYC, Intel Xeon).", "a search for a fragment's poses with the learned potential PET-MAD (183 atoms): 4,330 s on 16 vCPUs (Intel Xeon).", "a search for a step's saddles with the learned potential PET-MAD (183 atoms): 4,977 s on 16 vCPUs (Intel Xeon).", "rev-vdW-DF2 search for a saddle and its ends in our DFT code, with the learned potential PET-MAD choosing the steps (183 atoms): 6,575 s on 16 vCPUs (Intel Xeon).", "r²SCAN+rVV10 single point on a slab in our DFT code, with a search for lower electronic states, 2 runs (168 to 183 atoms): 542 to 731 s each on 16 vCPUs (AMD EPYC, Intel Xeon).", "optB88-vdW single point on a slab in our DFT code, with a search for lower electronic states, 2 runs (168 to 183 atoms): 122 to 197 s each on 16 vCPUs (AMD EPYC).", "RPBE single point on a slab in our DFT code, with a search for lower electronic states, 2 runs (168 to 183 atoms): 120 to 209 s each on 16 vCPUs (AMD EPYC, Intel Xeon).", "a run of our DFT code that needed more memory (183 atoms): 674 s on 16 vCPUs (Intel Xeon).", "rev-vdW-DF2 single point on a slab in our DFT code, with a search for lower electronic states (183 atoms): 1,118 s on 32 vCPUs (Intel Xeon).", "rev-vdW-DF2 force constants of an adsorbate by finite differences in our DFT code, 3 runs (183 atoms): 1,514 to 3,769 s each on 16 vCPUs (Intel Xeon)."]}